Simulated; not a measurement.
{"formula": "Cs2InVBr6", "space_group": "Fm-3m", "property": "magnetic ground state among collinear orders", "method": {"name": "r²SCAN+U+rVV10 (U = 1 eV on V)", "program": "dft", "known_error": "On oxides and halides with a U in our tests, it told rightly whether a magnet has a net moment or is an antiferromagnet in 158 of 184, missed measured ordered moments by 0.3 μB on average, and gave an order to 10 of 11 that really have none. Its competing phases and elements may have used any of our builds. Put on one zero, their energies agreed within 0.13 meV per atom in nine of ten, but about one magnetic run in fifty ended in another state."}, "notes": ["The moments are spins alone, and a site's is that within a sphere whose radius is about 0.4 of its atom's shortest bond.", "In our tests on five chlorides and bromides, the gap in r²SCAN with a U was up to 1.5 eV too narrow."], "caution": "Some of these results are doubtful; see the notes after them.", "values": {"magnetic_order": "antiferromagnetic", "kind_of_order_is_decided_in_this_method": true, "net_moment_μB_per_formula_unit": 0.0, "site_moments_μB": {"V": [1.91, -1.91]}, "list_of_orders": [{"order": "the ground state's order (spins opposed in half of the V–V pairs at 7.90 Å)", "energy_meV_per_magnetic_atom": -8.0}, {"order": "spins opposed in 2/3 of the V–V pairs at 7.90 Å", "energy_meV_per_magnetic_atom": -4.5}, {"order": "parallel spins", "energy_meV_per_magnetic_atom": 0}, {"order": "no moments", "energy_meV_per_magnetic_atom": 2049}]}, "structure": {"cell": {"a": 11.165}, "sites": [["Cs", "8c", 0.25, 0.25, 0.25], ["In", "4a", 0, 0, 0], ["V", "4b", 0.5, 0.5, 0.5], ["Br", "24e", 0.2709, 0, 0]], "relaxed_in": "r²SCAN+U+rVV10 (U = 1 eV on V)", "starting_structure": "a calculated one from the Alexandria database"}, "ground_state": {"method": "r²SCAN+U+rVV10", "program": "dft", "energy_above_hull_meV_per_atom": 106}, "notes_on_the_results": {"notes": ["By their coarse meshes of k-points, the list's energies can be several meV off.", "Spins are opposed in half of the V–V pairs at 7.90 Å and in all at 11.17 Å. The spins form alternating (1 1 −1) layers, 6.4 Å apart. In the usual cubic axes of the undistorted crystal, they are (111) layers. With its spins parallel, the net moment is 2.00 μB per formula unit, which counts the spin outside the spheres too.", "This is the lowest state found from four collinear starts. The list's distances and energies, per V, are from rougher runs with fewer k-points, on the structure relaxed from parallel spins. With the two compared states relaxed and with the full k-points, this state lies 8.0 meV per V below parallel spins. In the list, the state at +2049 is a metal.", "The electrons with a U may settle in several states, and this is the lowest that a search found in this cell. The orbitals with a U have less symmetry than the starting structure, and the atoms were free to follow. A run that starts from free atoms' orbitals, with high parallel spins, ends instead in a metal. That lies 48 meV per atom above the lowest state that a search of the orbitals finds, with both on a starting guess that a learned potential had relaxed and DFT hadn't."]}}